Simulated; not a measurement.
{"material": "amorphous Nb₀.₈Hf₀.₂O₂.₄ on InAs", "family": "amorphous insulators on silicon, germanium and other cubic channels", "design": {"channel": "InAs", "host": "Nb", "guest": "Hf", "share": 0.2, "nitrogen": 0}, "what": "one periodic stack of amorphous Nb₀.₈Hf₀.₂O₂.₄ and InAs(001), with two interfaces", "formula": "Hf9In48Nb36As40O120", "method": "A stack is periodic, with two abrupt interfaces on InAs(001), and has no native oxide, interlayer, hydrogen or fixed charge. Both of the channel's faces end in In. The insulator has just enough extra anions to take the electrons of the faces' cut bonds. The insulator was melted and quenched between the faces by the learned potential PET-MAD, with every mass set to 25 u, under restraints that keep the channel whole, its back bonds free of anions, the anions apart and the film unpolarised. Then r²SCAN relaxed it for up to about eight steps at one k-point, with the channel's inner planes held, and lined up the two sides by the potentials at their atoms. The insulator's edges are medians over 6 cells of the glass alone, which PET-MAD quenched and r²SCAN relaxed. They are from PBE0 with 1/ε∞ of exact exchange, in one snapshot of PET-MAD's zero-point and 300 K vibrations. The channel's edges are HSE06's at r²SCAN's lattice, with the valence edge raised as spin–orbit coupling raises r²SCAN's. The code is our DFT code, but for the channel's lattice and spin–orbit shift and the glass's ε∞, which are VASP's.", "check_against_measurements": {"summary": "This method failed its check, against internal photoemission from one group on 12 channels and photoemission from seven groups on silicon. Between channels, a change in the insulator's conduction edge over the channel's valence edge was 0.68 eV off (root mean square), where 0.5 was allowed and predicting no change gives 0.70. A change of insulator was 0.69 eV off for electrons, against 0.64, and 0.87 for holes, against 0.92. Without silica, both were about twice as far off as predicting no change. Against internal photoemission, the conduction edges of insulators other than silica lay 0.5 eV too low on silicon, on average, and 0.5 eV too high on germanium. Barriers for holes were 0.7 eV too high on average, and Al₂O₃'s and HfO₂'s on silicon 0.9 to 2.3 eV too high. Nine of the alloy channels weren't compared, SiGe among them. The channel's gap, which the barrier for electrons subtracts, is unchecked, as are the density, the permittivity and the bonds.", "properties": {}}, "caveats": ["The potential feels no long-range field, and it sets where the ions near the interface end up, and so the interface's dipole. Melting eight pairs again in r²SCAN moved their mean barriers by up to 0.7 eV, and the standard errors leave that out.", "A stack has a gap if r²SCAN gives it over 0.3 eV at its one k-point. The others are averaged in, and the mean is unsound if they are the majority.", "By our own rule, a cell is partly crystallised if its cations' strongest Bragg peak is over half a perfect crystal's. Glassy ones have 0.15 to 0.4 of it, and some lie between.", "The hybrid's gaps of these glasses can miss those of real films by about 2 eV either way. Silica's is 9.9 eV against a measured 8.9 (Afanas'ev and Stesmans, 2000)."], "this_stack": {"electron_barrier_ev": 1.844, "hole_barrier_ev": 3.058, "r2scan_gap_at_one_k_point_ev": 1.134}, "mean_of_all_stacks": {"electron_barrier_ev": 2.033, "hole_barrier_ev": 2.87, "percent_with_a_gap": 100.0}, "partly_crystallised": false, "strongest_bragg_peak_of_the_cations": 0.173, "mean_atom_of_the_channel_faces": {"bonds_to_insulator_anions": 2.375, "bonds_to_insulator_cations": 0.062, "bonds_along_the_face": 0.0, "share_with_under_four_bonds": 0.062}, "largest_force_left_ev_angstrom": 0.173, "quench_ps": 13.8, "structure_from_learned_potential": {"lattice_angstrom": [[12.219, 0.0, 0.0], [0.0, 12.219, 0.0], [0.0, 0.0, 37.618]], "sites_fractional": [["In", 0.0179, 0.0144, 0.4019], ["In", 0.2104, 0.2449, 0.4213], ["In", 0.0159, 0.5058, 0.3998], ["In", 0.2523, 0.719, 0.3982], ["In", 0.4801, 0.013, 0.3989], ["In", 0.7938, 0.2886, 0.4193], ["In", 0.4989, 0.4911, 0.4096], ["In", 0.6851, 0.7093, 0.4008], ["As", 0.1283, 0.3636, 0.3635], ["As", 0.3433, 0.1361, 0.366], ["As", 0.1283, 0.8675, 0.3662], ["As", 0.3842, 0.605, 0.3589], ["As", 0.6377, 0.3718, 0.3704], ["As", 0.8722, 0.1349, 0.3686], ["As", 0.615, 0.8799, 0.3656], ["As", 0.864, 0.6297, 0.3682], ["In", 0.9968, 0.2472, 0.3241], ["In", 0.2474, 0.9977, 0.324], ["In", 0.9945, 0.7513, 0.3255], ["In", 0.2456, 0.492, 0.3226], ["In", 0.4976, 0.2472, 0.3282], ["In", 0.7538, 0.0046, 0.326], ["In", 0.4963, 0.7479, 0.3232], ["In", 0.7475, 0.4967, 0.3254], ["As", 0.125, 0.125, 0.2842], ["As", 0.375, 0.375, 0.2842], ["As", 0.125, 0.625, 0.2842], ["As", 0.375, 0.875, 0.2842], ["As", 0.625, 0.125, 0.2842], ["As", 0.875, 0.375, 0.2842], ["As", 0.625, 0.625, 0.2842], ["As", 0.875, 0.875, 0.2842], ["In", 0.0, 0.0, 0.2436], ["In", 0.25, 0.25, 0.2436], ["In", 0.0, 0.5, 0.2436], ["In", 0.25, 0.75, 0.2436], ["In", 0.5, 0.0, 0.2436], ["In", 0.75, 0.25, 0.2436], ["In", 0.5, 0.5, 0.2436], ["In", 0.75, 0.75, 0.2436], ["As", 0.125, 0.375, 0.203], ["As", 0.375, 0.125, 0.203], ["As", 0.125, 0.875, 0.203], ["As", 0.375, 0.625, 0.203], ["As", 0.625, 0.375, 0.203], ["As", 0.875, 0.125, 0.203], ["As", 0.625, 0.875, 0.203], ["As", 0.875, 0.625, 0.203], ["In", 0.0, 0.25, 0.1624], ["In", 0.25, 0.0, 0.1624], ["In", 0.0, 0.75, 0.1624], ["In", 0.25, 0.5, 0.1624], ["In", 0.5, 0.25, 0.1624], ["In", 0.75, 0.0, 0.1624], ["In", 0.5, 0.75, 0.1624], ["In", 0.75, 0.5, 0.1624], ["As", 0.125, 0.125, 0.1218], ["As", 0.375, 0.375, 0.1218], ["As", 0.125, 0.625, 0.1218], ["As", 0.375, 0.875, 0.1218], ["As", 0.625, 0.125, 0.1218], ["As", 0.875, 0.375, 0.1218], ["As", 0.625, 0.625, 0.1218], ["As", 0.875, 0.875, 0.1218], ["In", 0.9991, 0.0001, 0.0813], ["In", 0.2478, 0.2542, 0.0817], ["In", 0.0045, 0.5044, 0.0807], ["In", 0.2441, 0.7504, 0.0805], ["In", 0.4989, 0.0043, 0.0813], ["In", 0.7449, 0.2489, 0.0819], ["In", 0.5011, 0.4982, 0.0813], ["In", 0.7512, 0.7498, 0.0821], ["As", 0.1405, 0.3905, 0.039], ["As", 0.3713, 0.1295, 0.0417], ["As", 0.0945, 0.8532, 0.0414], ["As", 0.377, 0.625, 0.0414], ["As", 0.6015, 0.3505, 0.0418], ["As", 0.8653, 0.1198, 0.0407], ["As", 0.6314, 0.8793, 0.0414], ["As", 0.8706, 0.6237, 0.0402], ["In", 0.9832, 0.2731, 0.0118], ["In", 0.2451, 0.973, 0.0162], ["In", 0.9596, 0.7256, 0.9852], ["In", 0.2988, 0.4809, 0.9941], ["In", 0.4658, 0.2375, 0.9866], ["In", 0.7644, 0.9755, 0.9968], ["In", 0.501, 0.7606, 0.0033], ["In", 0.7539, 0.4642, 0.0136], ["O", 0.0676, 0.5282, 0.4875], ["O", 0.7451, 0.798, 0.6997], ["O", 0.9075, 0.2343, 0.4588], ["Nb", 0.9142, 0.0386, 0.8303], ["O", 0.7256, 0.2096, 0.7008], ["Nb", 0.5762, 0.5449, 0.7874], ["Hf", 0.6767, 0.4606, 0.8617], ["O", 0.0511, 0.7733, 0.8103], ["O", 0.5137, 0.1379, 0.4978], ["O", 0.6001, 0.38, 0.9041], ["Nb", 0.5907, 0.1198, 0.6099], ["O", 0.4525, 0.0785, 0.9619], ["O", 0.9268, 0.4145, 0.5269], ["Hf", 0.4291, 0.6724, 0.4664], ["O", 0.4666, 0.3106, 0.5338], ["Nb", 0.3924, 0.4467, 0.7196], ["O", 0.0037, 0.1146, 0.7912], ["O", 0.8896, 0.4663, 0.6057], ["Nb", 0.5532, 0.9211, 0.8016], ["Nb", 0.6625, 0.2328, 0.9119], ["O", 0.1149, 0.476, 0.5806], ["O", 0.4763, 0.5602, 0.5088], ["O", 0.9295, 0.5883, 0.9501], ["O", 0.8388, 0.0211, 0.8729], ["O", 0.713, 0.4781, 0.9576], ["Nb", 0.5011, 0.9461, 0.4951], ["O", 0.3568, 0.692, 0.8596], ["Hf", 0.7671, 0.7713, 0.8482], ["Nb", 0.3999, 0.9476, 0.9486], ["Hf", 0.8748, 0.945, 0.9209], ["O", 0.6483, 0.2645, 0.7662], ["O", 0.543, 0.3778, 0.4501], ["Nb", 0.7514, 0.2752, 0.8035], ["O", 0.3614, 0.2342, 0.4467], ["O", 0.7269, 0.0034, 0.9436], ["O", 0.9496, 0.8242, 0.6767], ["O", 0.8125, 0.2581, 0.9173], ["O", 0.8451, 0.1094, 0.5139], ["Nb", 0.4177, 0.1601, 0.5406], ["O", 0.2889, 0.3316, 0.7134], ["O", 0.3677, 0.8691, 0.993], ["O", 0.5557, 0.6244, 0.9753], ["O", 0.2168, 0.8686, 0.8604], ["O", 0.3082, 0.5639, 0.7117], ["O", 0.8588, 0.9019, 0.8109], ["O", 0.8878, 0.3337, 0.7895], ["O", 0.1574, 0.6984, 0.6844], ["Nb", 0.9803, 0.1063, 0.4781], ["Nb", 0.2102, 0.693, 0.9312], ["O", 0.5093, 0.1403, 0.7137], ["O", 0.0222, 0.8736, 0.9101], ["O", 0.2711, 0.6553, 0.4883], ["O", 0.565, 0.0596, 0.7829], ["O", 0.3011, 0.3161, 0.6255], ["Nb", 0.6072, 0.3889, 0.6474], ["Nb", 0.1984, 0.1643, 0.9505], ["O", 0.8185, 0.7002, 0.7995], ["O", 0.0192, 0.2586, 0.5771], ["O", 0.6809, 0.6361, 0.8599], ["Nb", 0.8592, 0.4437, 0.6544], ["Nb", 0.3601, 0.8498, 0.8681], ["O", 0.7362, 0.1101, 0.6273], ["O", 0.6113, 0.2346, 0.9573], ["Nb", 0.9848, 0.404, 0.5711], ["O", 0.4967, 0.4258, 0.6848], ["O", 0.6574, 0.9793, 0.4978], ["O", 0.8103, 0.4806, 0.8925], ["O", 0.6884, 0.2222, 0.4745], ["O", 0.5394, 0.8738, 0.9492], ["Nb", 0.2069, 0.5367, 0.4672], ["O", 0.4036, 0.7869, 0.6365], ["O", 0.4158, 0.9036, 0.8229], ["Nb", 0.5107, 0.233, 0.4541], ["O", 0.8802, 0.8686, 0.9714], ["O", 0.902, 0.4263, 0.4339], ["O", 0.4985, 0.7973, 0.4965], ["O", 0.7541, 0.3207, 0.6353], ["O", 0.5361, 0.9902, 0.6249], ["O", 0.1311, 0.6848, 0.8892], ["O", 0.4187, 0.9983, 0.5342], ["O", 0.8846, 0.0554, 0.6787], ["O", 0.8793, 0.3805, 0.9855], ["O", 0.6248, 0.1385, 0.5589], ["Nb", 0.5603, 0.5016, 0.9477], ["Hf", 0.1179, 0.1619, 0.5451], ["O", 0.4259, 0.9683, 0.8969], ["Nb", 0.6973, 0.123, 0.5113], ["O", 0.3456, 0.0527, 0.6534], ["Nb", 0.0576, 0.8143, 0.8663], ["O", 0.9182, 0.7486, 0.8642], ["O", 0.1299, 0.3155, 0.8054], ["O", 0.0636, 0.2471, 0.5034], ["O", 0.0932, 0.1767, 0.9836], ["Hf", 0.5979, 0.7553, 0.7176], ["O", 0.7066, 0.2973, 0.8512], ["O", 0.6953, 0.46, 0.8052], ["O", 0.9425, 0.5649, 0.6727], ["O", 0.1889, 0.1097, 0.5929], ["O", 0.5108, 0.574, 0.9071], ["O", 0.2766, 0.4301, 0.5019], ["O", 0.0563, 0.0416, 0.5183], ["O", 0.9262, 0.3088, 0.6707], ["O", 0.1197, 0.7323, 0.9671], ["Nb", 0.8767, 0.4561, 0.9364], ["Nb", 0.3985, 0.4515, 0.5293], ["O", 0.1006, 0.1213, 0.4388], ["O", 0.722, 0.0074, 0.7259], ["O", 0.3036, 0.2642, 0.964], ["O", 0.6275, 0.6145, 0.7473], ["O", 0.42, 0.1514, 0.591], ["O", 0.6132, 0.1019, 0.892], ["O", 0.0619, 0.2922, 0.7301], ["O", 0.9199, 0.9008, 0.7445], ["O", 0.1434, 0.6042, 0.4224], ["Nb", 0.4258, 0.9154, 0.6613], ["O", 0.134, 0.1991, 0.9074], ["Nb", 0.9706, 0.2161, 0.9035], ["O", 0.5227, 0.4988, 0.8413], ["O", 0.1665, 0.1847, 0.6639], ["O", 0.9328, 0.9918, 0.4509], ["Nb", 0.625, 0.1293, 0.739], ["O", 0.3449, 0.4882, 0.5738], ["O", 0.2427, 0.0157, 0.9572], ["O", 0.5719, 0.6366, 0.4327], ["O", 0.0355, 0.9629, 0.8462], ["O", 0.5663, 0.1583, 0.4158], ["O", 0.137, 0.3802, 0.4464], ["O", 0.9549, 0.1965, 0.8564], ["O", 0.3148, 0.8488, 0.6916], ["O", 0.7236, 0.4886, 0.6705], ["O", 0.5536, 0.2386, 0.6389], ["Nb", 0.2816, 0.1623, 0.6263], ["Nb", 0.8369, 0.9222, 0.7053], ["O", 0.3167, 0.8052, 0.9227], ["Nb", 0.816, 0.1879, 0.6643], ["O", 0.5302, 0.7938, 0.8799], ["O", 0.7508, 0.8424, 0.8986], ["O", 0.4484, 0.9818, 0.4519], ["Nb", 0.5047, 0.649, 0.8613], ["Hf", 0.6167, 0.9363, 0.9051], ["O", 0.295, 0.5963, 0.6391], ["O", 0.1354, 0.4241, 0.6591], ["Nb", 0.3276, 0.6985, 0.6758], ["O", 0.3601, 0.5334, 0.4406], ["O", 0.9947, 0.366, 0.9221], ["O", 0.2693, 0.5623, 0.9468], ["Nb", 0.0263, 0.2611, 0.7804], ["O", 0.5679, 0.4579, 0.6103], ["O", 0.5306, 0.6777, 0.8093], ["O", 0.5783, 0.8351, 0.7628], ["O", 0.6537, 0.9007, 0.8376], ["O", 0.2747, 0.1843, 0.5303], ["O", 0.3661, 0.7747, 0.4324], ["O", 0.4616, 0.4615, 0.7644], ["O", 0.5364, 0.8939, 0.6929], ["O", 0.9825, 0.6916, 0.7405], ["Hf", 0.9978, 0.3793, 0.4765], ["Nb", 0.0104, 0.6957, 0.6921], ["O", 0.455, 0.4166, 0.973], ["Nb", 0.9324, 0.7815, 0.782], ["O", 0.7872, 0.1318, 0.8057], ["Nb", 0.1512, 0.3106, 0.6901], ["Hf", 0.2438, 0.4672, 0.6143], ["O", 0.4702, 0.6788, 0.6952], ["O", 0.9506, 0.0906, 0.9306]]}, "structure_after_r2scan": {"lattice_angstrom": [[12.219, 0.0, 0.0], [0.0, 12.219, 0.0], [0.0, 0.0, 37.618]], "sites_fractional": [["In", 0.0227, 0.0191, 0.4009], ["In", 0.2198, 0.2481, 0.4201], ["In", 0.0136, 0.5091, 0.4004], ["In", 0.2556, 0.7223, 0.3968], ["In", 0.4865, 0.021, 0.3986], ["In", 0.7982, 0.2879, 0.4229], ["In", 0.5024, 0.4919, 0.4083], ["In", 0.69, 0.7135, 0.4015], ["As", 0.1275, 0.3662, 0.3644], ["As", 0.3476, 0.141, 0.3654], ["As", 0.13, 0.8702, 0.3657], ["As", 0.3861, 0.6052, 0.3581], ["As", 0.644, 0.3705, 0.3708], ["As", 0.8716, 0.1374, 0.3698], ["As", 0.618, 0.8825, 0.3657], ["As", 0.865, 0.632, 0.3677], ["In", 0.997, 0.2482, 0.3249], ["In", 0.25, 0.0002, 0.3241], ["In", 0.9965, 0.7523, 0.3254], ["In", 0.245, 0.4922, 0.3229], ["In", 0.5025, 0.2521, 0.3283], ["In", 0.7559, 0.0061, 0.3264], ["In", 0.4981, 0.75, 0.3235], ["In", 0.748, 0.4969, 0.3255], ["As", 0.125, 0.125, 0.2842], ["As", 0.375, 0.375, 0.2842], ["As", 0.125, 0.625, 0.2842], ["As", 0.375, 0.875, 0.2842], ["As", 0.625, 0.125, 0.2842], ["As", 0.875, 0.375, 0.2842], ["As", 0.625, 0.625, 0.2842], ["As", 0.875, 0.875, 0.2842], ["In", 0.0, 0.0, 0.2436], ["In", 0.25, 0.25, 0.2436], ["In", 0.0, 0.5, 0.2436], ["In", 0.25, 0.75, 0.2436], ["In", 0.5, 0.0, 0.2436], ["In", 0.75, 0.25, 0.2436], ["In", 0.5, 0.5, 0.2436], ["In", 0.75, 0.75, 0.2436], ["As", 0.125, 0.375, 0.203], ["As", 0.375, 0.125, 0.203], ["As", 0.125, 0.875, 0.203], ["As", 0.375, 0.625, 0.203], ["As", 0.625, 0.375, 0.203], ["As", 0.875, 0.125, 0.203], ["As", 0.625, 0.875, 0.203], ["As", 0.875, 0.625, 0.203], ["In", 0.0, 0.25, 0.1624], ["In", 0.25, 0.0, 0.1624], ["In", 0.0, 0.75, 0.1624], ["In", 0.25, 0.5, 0.1624], ["In", 0.5, 0.25, 0.1624], ["In", 0.75, 0.0, 0.1624], ["In", 0.5, 0.75, 0.1624], ["In", 0.75, 0.5, 0.1624], ["As", 0.125, 0.125, 0.1218], ["As", 0.375, 0.375, 0.1218], ["As", 0.125, 0.625, 0.1218], ["As", 0.375, 0.875, 0.1218], ["As", 0.625, 0.125, 0.1218], ["As", 0.875, 0.375, 0.1218], ["As", 0.625, 0.625, 0.1218], ["As", 0.875, 0.875, 0.1218], ["In", 0.999, 0.0001, 0.0812], ["In", 0.2482, 0.2547, 0.0803], ["In", 0.0047, 0.5034, 0.0807], ["In", 0.2451, 0.7482, 0.0806], ["In", 0.4992, 0.0053, 0.081], ["In", 0.7487, 0.2449, 0.0813], ["In", 0.5012, 0.4977, 0.0809], ["In", 0.7524, 0.7491, 0.0818], ["As", 0.145, 0.3989, 0.0389], ["As", 0.3784, 0.1322, 0.0401], ["As", 0.0993, 0.8545, 0.0409], ["As", 0.3699, 0.616, 0.0396], ["As", 0.6094, 0.3539, 0.0408], ["As", 0.8721, 0.1213, 0.0386], ["As", 0.6368, 0.8831, 0.0412], ["As", 0.8793, 0.6305, 0.0398], ["In", 0.9998, 0.2703, 0.0108], ["In", 0.2459, 0.9784, 0.0146], ["In", 0.9798, 0.7384, 0.9858], ["In", 0.3077, 0.4708, 0.988], ["In", 0.4825, 0.2547, 0.986], ["In", 0.7718, 0.9762, 0.9954], ["In", 0.4959, 0.7609, 0.009], ["In", 0.7696, 0.4651, 0.0145], ["O", 0.0709, 0.5338, 0.4849], ["O", 0.7898, 0.7953, 0.7014], ["O", 0.929, 0.2329, 0.4579], ["Nb", 0.9521, 0.0576, 0.8305], ["O", 0.7652, 0.2088, 0.6984], ["Nb", 0.6, 0.558, 0.7864], ["Hf", 0.6967, 0.4723, 0.8618], ["O", 0.0885, 0.7935, 0.8116], ["O", 0.5349, 0.1284, 0.4954], ["O", 0.6216, 0.3888, 0.9034], ["Nb", 0.6232, 0.1325, 0.6055], ["O", 0.4068, 0.1213, 0.9532], ["O", 0.9474, 0.4155, 0.5286], ["Hf", 0.4339, 0.6767, 0.4649], ["O", 0.4782, 0.3035, 0.519], ["Nb", 0.4256, 0.4471, 0.7191], ["O", 0.0393, 0.1382, 0.7928], ["O", 0.9275, 0.4754, 0.6082], ["Nb", 0.5687, 0.9045, 0.7915], ["Nb", 0.684, 0.2439, 0.9108], ["O", 0.148, 0.463, 0.5782], ["O", 0.4818, 0.5623, 0.507], ["O", 0.9491, 0.5963, 0.9524], ["O", 0.8723, 0.0422, 0.8721], ["O", 0.7309, 0.4929, 0.9593], ["Nb", 0.5205, 0.9444, 0.4934], ["O", 0.3868, 0.7089, 0.8598], ["Hf", 0.7976, 0.7826, 0.8452], ["Nb", 0.4028, 0.9634, 0.9471], ["Hf", 0.8948, 0.9604, 0.9199], ["O", 0.6748, 0.2633, 0.764], ["O", 0.5541, 0.3842, 0.4496], ["Nb", 0.7746, 0.287, 0.8017], ["O", 0.3683, 0.2396, 0.4477], ["O", 0.7479, 0.0192, 0.9421], ["O", 0.9917, 0.8251, 0.6758], ["O", 0.8336, 0.2705, 0.9169], ["O", 0.8614, 0.1098, 0.5115], ["Nb", 0.4349, 0.1563, 0.5378], ["O", 0.3155, 0.3393, 0.7126], ["O", 0.384, 0.8851, 0.9919], ["O", 0.566, 0.6487, 0.9733], ["O", 0.2446, 0.8872, 0.8621], ["O", 0.3545, 0.5696, 0.7075], ["O", 0.9039, 0.9225, 0.8086], ["O", 0.9105, 0.3474, 0.7877], ["O", 0.2018, 0.7049, 0.6811], ["Nb", 0.0006, 0.1048, 0.4775], ["Nb", 0.2368, 0.707, 0.931], ["O", 0.5526, 0.1328, 0.7072], ["O", 0.0417, 0.888, 0.9103], ["O", 0.2758, 0.6624, 0.4862], ["O", 0.5903, 0.0461, 0.7757], ["O", 0.3332, 0.3167, 0.6306], ["Nb", 0.6486, 0.3955, 0.6494], ["Nb", 0.2358, 0.173, 0.9546], ["O", 0.8604, 0.7174, 0.797], ["O", 0.0335, 0.256, 0.5782], ["O", 0.7105, 0.6501, 0.8552], ["Nb", 0.9027, 0.4477, 0.6569], ["Nb", 0.3881, 0.8688, 0.8658], ["O", 0.7667, 0.1204, 0.6235], ["O", 0.6238, 0.2307, 0.9547], ["Nb", 0.0096, 0.4035, 0.5719], ["O", 0.5373, 0.4186, 0.688], ["O", 0.6771, 0.9761, 0.4949], ["O", 0.8263, 0.4946, 0.8941], ["O", 0.7067, 0.2256, 0.4709], ["O", 0.5531, 0.9271, 0.9517], ["Nb", 0.2109, 0.5433, 0.4655], ["O", 0.4311, 0.7894, 0.6282], ["O", 0.4398, 0.9097, 0.8196], ["Nb", 0.5162, 0.2416, 0.456], ["O", 0.8899, 0.8743, 0.9693], ["O", 0.907, 0.4265, 0.436], ["O", 0.5126, 0.7956, 0.4944], ["O", 0.7936, 0.3278, 0.6354], ["O", 0.5663, 0.0008, 0.6173], ["O", 0.1595, 0.7026, 0.8888], ["O", 0.438, 0.9978, 0.5334], ["O", 0.914, 0.0527, 0.6737], ["O", 0.8928, 0.3821, 0.9849], ["O", 0.6501, 0.1493, 0.5549], ["Nb", 0.5836, 0.5247, 0.9474], ["Hf", 0.1344, 0.1619, 0.5451], ["O", 0.4453, 0.9858, 0.8955], ["Nb", 0.7151, 0.1223, 0.5072], ["O", 0.3793, 0.0485, 0.6496], ["Nb", 0.0837, 0.8296, 0.8667], ["O", 0.9471, 0.7598, 0.8635], ["O", 0.1534, 0.3474, 0.8043], ["O", 0.0806, 0.2482, 0.5043], ["O", 0.1279, 0.1751, 0.9878], ["Hf", 0.6337, 0.7504, 0.7096], ["O", 0.7288, 0.3117, 0.8496], ["O", 0.7164, 0.4707, 0.8038], ["O", 0.9842, 0.5678, 0.6762], ["O", 0.2154, 0.1205, 0.5931], ["O", 0.5561, 0.5926, 0.9032], ["O", 0.2771, 0.4396, 0.5035], ["O", 0.0731, 0.0414, 0.5191], ["O", 0.9669, 0.3079, 0.67], ["O", 0.1415, 0.7403, 0.9659], ["Nb", 0.8957, 0.466, 0.9376], ["Nb", 0.4103, 0.4459, 0.5246], ["O", 0.1158, 0.1192, 0.4378], ["O", 0.7601, 0.0077, 0.724], ["O", 0.312, 0.3034, 0.9716], ["O", 0.6534, 0.6215, 0.7455], ["O", 0.4446, 0.1651, 0.5879], ["O", 0.636, 0.1155, 0.8878], ["O", 0.0935, 0.303, 0.7296], ["O", 0.963, 0.915, 0.7419], ["O", 0.1471, 0.6063, 0.4207], ["Nb", 0.4683, 0.9132, 0.6533], ["O", 0.1613, 0.2093, 0.914], ["Nb", 0.9968, 0.2284, 0.9061], ["O", 0.5464, 0.5194, 0.8392], ["O", 0.1981, 0.1817, 0.6652], ["O", 0.9479, 0.9914, 0.4512], ["Nb", 0.6602, 0.1262, 0.7363], ["O", 0.3804, 0.4585, 0.5729], ["O", 0.2412, 0.0097, 0.9575], ["O", 0.5738, 0.6373, 0.4312], ["O", 0.0708, 0.9817, 0.8476], ["O", 0.5684, 0.1636, 0.4177], ["O", 0.1472, 0.3817, 0.4467], ["O", 0.9917, 0.214, 0.8587], ["O", 0.3726, 0.8454, 0.6883], ["O", 0.7675, 0.4871, 0.6748], ["O", 0.5885, 0.2524, 0.6343], ["Nb", 0.3115, 0.1636, 0.6266], ["Nb", 0.8761, 0.9237, 0.7031], ["O", 0.3449, 0.8216, 0.9231], ["Nb", 0.8529, 0.1902, 0.6613], ["O", 0.5606, 0.8178, 0.8774], ["O", 0.7694, 0.8707, 0.8923], ["O", 0.4619, 0.9744, 0.4508], ["Nb", 0.5352, 0.6702, 0.859], ["Hf", 0.6326, 0.9596, 0.9057], ["O", 0.3268, 0.5957, 0.6337], ["O", 0.162, 0.4258, 0.657], ["Nb", 0.3697, 0.6977, 0.6695], ["O", 0.3641, 0.5335, 0.4403], ["O", 0.0164, 0.3783, 0.9236], ["O", 0.2942, 0.5741, 0.944], ["Nb", 0.0541, 0.284, 0.7798], ["O", 0.613, 0.4805, 0.6157], ["O", 0.554, 0.6981, 0.8064], ["O", 0.5667, 0.8318, 0.7485], ["O", 0.6877, 0.8825, 0.819], ["O", 0.291, 0.1783, 0.5285], ["O", 0.3712, 0.7775, 0.4306], ["O", 0.4867, 0.4707, 0.7647], ["O", 0.5936, 0.8835, 0.6778], ["O", 0.0365, 0.7094, 0.7409], ["Hf", 0.0104, 0.3793, 0.477], ["Nb", 0.0564, 0.701, 0.6924], ["O", 0.4808, 0.434, 0.9694], ["Nb", 0.9743, 0.8003, 0.7812], ["O", 0.8188, 0.1475, 0.8061], ["Nb", 0.1794, 0.3132, 0.6884], ["Hf", 0.2749, 0.4611, 0.6126], ["O", 0.5176, 0.6704, 0.6829], ["O", 0.9692, 0.1044, 0.9333]]}, "definitions": "The barrier for holes is the channel's valence edge less the insulator's, and that for electrons is the insulator's conduction edge less the channel's. By our own rule, the glass's valence edge passes over one filled level for every 20 anions, which in oxides usually puts it 0.2 to 0.7 eV under the highest, and with nitrogen can put it further. Its conduction edge passes over up to as many empty levels that are spread over fewer than ten atoms.", "run_times": ["r²SCAN and HSE06 on the channel's crystal in our DFT code (8 atoms): 52 s on 16 vCPUs (AMD EPYC).", "melt, quench and vibrations of the glass with PET-MAD, 6 runs (102 atoms): 2,470 to 2,648 s each on 4 vCPUs (AMD EPYC).", "r²SCAN relaxation of the glass in our DFT code, 6 runs (102 atoms): 309 to 752 s each on 16 vCPUs (AMD EPYC, Intel Xeon).", "levels of the glass in our DFT code, once with HSE06 and twice with dielectric-dependent PBE0, 6 runs (102 atoms): 361 to 757 s each on 16 vCPUs (AMD EPYC, Intel Xeon).", "melt and quench of the insulator on the channel with PET-MAD, 10 runs (253 atoms): 1,070 to 1,550 s each on 16 vCPUs (AMD EPYC).", "r²SCAN relaxation of the stack in our DFT code, 10 runs (253 atoms): 475 to 1,030 s each on 16 vCPUs (AMD EPYC, Intel Xeon)."]}